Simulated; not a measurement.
{"fragment": "SiH3", "formula": "SiH3", "covered_by": "F*, 25 in the cell, or 16.3 a nm²", "face": "NbSi₂(10-12)", "about": "Part of a network of reactions for the thermal atomic layer deposition of NbSi2 on itself. The slab was cut from the crystal at rev-vdW-DF2's lattice (a = 4.810, c = 6.607 Å), and is 7.6 Å thick, with its lowest 52% of atoms held and Si outermost. In rev-vdW-DF2 it had the lowest surface energy, by only 1 to 3%, of 24 endings of 6 low-index faces that aren't polar, each in its smallest cell, at chemical potentials midway between those of the film's equilibria with its two neighbouring solids. In rev-vdW-DF2's tests of this slab with Cl, CO and an adatom, a finer k-mesh than the energies' moved an energy of adsorption by up to 0.006 eV (0.5%), a wider cell (where the site was the same) by 0.01 eV (1.0%), and more held layers by 0.03 eV (2.5%), where the percentages are of those energies' mean size.", "method": "Plane-wave PAW DFT in our DFT code. rev-vdW-DF2 made the structures and vibrations, from starts that learned potentials proposed, and r²SCAN+rVV10, optB88-vdW and RPBE are single points on those structures. optB88-vdW is close kin to rev-vdW-DF2, so their agreement shows little. RPBE has no dispersion, so it binds large fragments too weakly, to the slab and to each other. A star marks what is adsorbed. Energies are electronic, with no zero-point energy unless they say so. PET-MAD ran with D3 dispersion. The slab is Nb27Si60, with its lowest 45 atoms held, in a cell of 1.53 nm² by 25 Å, with a dipole correction. Its k-mesh is 2×2 shifted for structures and 3×3 shifted for energies, which are extrapolated from a Gaussian smearing of 0.2 eV. Each energy had a search for lower electronic states. rev-vdW-DF2's also tested for a magnet, and the other methods have spin only where it found one. In a bond or a structure the slab's atoms are marked (s) and the layer's (l), and z is from the slab's highest atom under the layer alone. Atoms count as bonded within 1.22 times the sum of their covalent radii plus 0.1 Å, and hollows of different stacking aren't told apart. Wavenumbers are with the slab held still, so by the reduced mass the stretch of a bond to one of its atoms is too low, by up to about half where that atom is much the lighter. The layer is held still too, so the stretch of a heavy atom's bond to one of its light atoms can be several times too low. The layer's copies are spectators, and whatever the equation names is added to them. Every structure has that same count, which stay whole on the slab but are arranged anew, and its energy is taken against the layer alone, as its own search arranged it, which needn't be the lowest way. What is added can squeeze the spectators into the rest of a small cell, which can cost more than on a wide face at this coverage. Only a metal atom that is added, bare or in a complex, may bond to spectators, and not if one of its ligands is their like. Any other bond to one counts as another species, and so as another step. Whether such a layer would form, or last at a process's temperature, isn't tested here.", "the_layer_alone_in_rev-vdW-DF2": {"copies_by_their_bonds": {"F to 1 Si": 13, "F to 1 Nb and 1 Si": 10, "F to 2 Nb and 1 Si": 2}, "copies_under_a_slab_atom": 3, "it_rebuilds_the_face": "It moves atoms of the slab by up to about 1.6 Å."}, "known_errors": ["Against 9 binding energies of H, O and small molecules on Ru, Rh and Ir, derived from measurements, the mean absolute error was 0.33 eV (29% of the mean size) in rev-vdW-DF2, 0.49 (43%) in r²SCAN+rVV10, 0.33 (29%) in optB88-vdW and 0.29 (25%) in RPBE. In rev-vdW-DF2, all of them were too strong. RPBE's error is mostly that of NH₃ and two alkanes, which it binds too weakly or not at all. In rev-vdW-DF2, 7 differences between them of over 0.2 eV (0.61 on average) were 25% off, and 100% had the right sign. So rev-vdW-DF2 missed our pass mark (0.2 eV and 25%, with differences under 50% off and 85% right in sign). Trends between faces are barely tested. No measured case had a halogen, a precursor or a large ligand, or was on Mo or a compound.", "That check is of clean faces. Among spectators only two values were checked, water's binding among O on Ru and CO's barrier to burning among O on Rh (with 0.44 of a layer, against the measured 0.5), and the mean absolute error was 0.18 eV (20% of the mean size) in rev-vdW-DF2, 0.33 (37%) in r²SCAN+rVV10, 0.18 (21%) in optB88-vdW and 0.27 (30%) in RPBE. These are too few for a pass.", "A lower arrangement may exist. A fragment that is no step's reactant has seldom had such a start.", "Of 161 random states and tops on covered faces, a search twice as long from another seed found one lower by over 0.1 eV for 29 (18%), by 1.12 eV at most, and only a higher one for 25. It found one for 1 of the 2 that had none.", "In 14 random cases with no spin in the narrower cells, VASP's r²SCAN+rVV10 gave the saddles' heights over their two ends within 0.008 eV of this program's on average (1.0% of their mean size), and 0.04 eV at worst."], "search": "The learned potential PET-MAD relaxed 118 starts, and then 64 changes to the lowest. Some were set aside, as one of the slab's atoms left its site (33 starts); a spectator rose out of contact with the slab (14 starts); it broke up (7 starts); it bonded to a spectator (4 starts). Another learned potential relaxed the lowest again. DFT relaxed 2 of the proposed structures.", "reaction": "SiH4(g) → SiH3* + 0.5 H2(g)", "its_energy_eV": {"covered": {"optB88-vdW": 0.38, "RPBE": 1.24, "signs": "agree"}, "clean": {"rev-vdW-DF2": -0.91, "r²SCAN+rVV10": -0.98, "optB88-vdW": -0.85, "RPBE": -0.4}}, "rise_from_the_clean_face_eV": {"r²SCAN+rVV10": 1.4, "optB88-vdW": 1.23, "RPBE": 1.64, "signs": "agree"}, "in_rev-vdW-DF2": {"bonded": "Si to 1 Si", "bonded_on_the_clean_face": "Si to 1 Nb and 1 Si; H to 1 Nb", "bonds_to_the_slab_Å": {"Si1–Si(s)": [2.42]}, "own_bonds_Å": {"Si1–H2": 1.49, "Si1–H3": 1.48, "Si1–H4": 1.49}, "bader_charge_e": 0.39, "bader_charges_e": {"Si1": 2.21, "H2": -0.62, "H3": -0.6, "H4": -0.61}, "work_function_eV": {"the_layer_alone": 6.32, "with_it": 6.14}, "wavenumbers_cm-1": "101 127 249 272 495 517 812 899 932 2182 2207 2236", "to_the_nearest_spectators_Å": ["H4–F(l) 2.63", "Si1–F(l) 3.01", "Si1–F(l) 3.05"], "structure_Å": "Si1 0.00 0.00 1.24; H2 -1.21 0.75 1.68; H3 0.04 -1.35 1.86; H4 1.24 0.78 1.49; Si(s) -0.18 -0.15 -1.16; F(l) 1.84 3.29 1.00; F(l) 2.14 -2.04 0.72; F(l) -1.69 -2.35 0.28"}, "notes_on_the_results": {"doubts": ["SiH3*, with the layer, moves an atom of the slab by about 1.47 Å, so it doesn't simply lie on the face as that was cut."]}, "run_times": ["a search for a fragment's layers with the learned potential PET-MAD (123 atoms): 4,929 s on 16 vCPUs (AMD EPYC).", "anneals by molecular dynamics, and relaxations with a learned potential, and not DFT (112 atoms): 161 s on one shared H100.", "relaxations with a learned potential, and not DFT, 2 runs (112 to 116 atoms): 1 to 2 s each on one shared H100.", "rev-vdW-DF2 relaxation of a slab in our DFT code, 7 runs (112 to 116 atoms): 68 to 440 s each on 16 vCPUs (AMD EPYC, Intel Xeon).", "rev-vdW-DF2 single point on a slab in our DFT code, with a search for lower electronic states, 4 runs (112 to 116 atoms): 32 to 588 s each on 16 vCPUs (AMD EPYC, Intel Xeon).", "a search for a fragment's poses with the learned potential PET-MAD (91 atoms): 97 s on 16 vCPUs (AMD EPYC).", "a search for a fragment's poses among spectators with the learned potential PET-MAD (116 atoms): 1,296 s on 16 vCPUs (AMD EPYC).", "r²SCAN+rVV10 single point on a slab in our DFT code, with a search for lower electronic states, 2 runs (112 to 116 atoms): 146 to 441 s each on 16 vCPUs (AMD EPYC, Intel Xeon).", "optB88-vdW single point on a slab in our DFT code, with a search for lower electronic states, 2 runs (112 to 116 atoms): 81 s each on 16 vCPUs (Intel Xeon).", "RPBE single point on a slab in our DFT code, with a search for lower electronic states, 2 runs (112 to 116 atoms): 47 to 77 s each on 16 vCPUs (AMD EPYC, Intel Xeon).", "rev-vdW-DF2 force constants of an adsorbate by finite differences in our DFT code (116 atoms): 935 s on 16 vCPUs (Intel Xeon)."]}